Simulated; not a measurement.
{"property": "adsorption energy", "adsorbate": "SiCl2", "adsorbate_name": "silicon dichloride", "adsorbate_formula": "Cl2Si", "surface": "bare Mo(110)", "series": ["Adsorption of SiCl2 on the close-packed faces of bare metals, changing the metal", "Adsorption of SiCl2 on the metals, nitrides and oxides that meet in selective deposition, changing the surface"], "definition": "The energy of the slab with one adsorbate, less those of the relaxed clean slab and the free adsorbate, so that a negative one means binding. It has no zero-point, thermal or spin–orbit term.", "method": "Plane-wave PAW DFT, with a dipole correction and Gaussian smearing of 0.2 eV, extrapolated to none. r²SCAN+rVV10 relaxed the slabs at a cutoff of 570 eV with a Γ-centred 3×3 mesh. rev-vdW-DF2 and vdW-DF2 each relaxed the lowest structure and its references again, with no search of its own (so a looser form may be lower in it) and with the slab scaled to its own lattice, at 510 eV (570 for vdW-DF2). The free adsorbate is in a box, at Γ with 0.01 eV of smearing. The DFT code's cutoffs are the middle of a smooth edge, and its single points have its search for lower electronic states. The slab's runs have no spin.", "slab": "The slab was cut from the bulk crystal, with 4 atomic layers. The lowest 2 are held at the bulk's places. Its cell has 64 Mo, and one adsorbate on one side, which is 0.89 per nm².", "search": "The learned potential PET-MAD with D3 and another learned potential proposed poses from 208 starts and 24 further moves. DFT took a few steps in 11 trials, and went on to relax 4. The search was for the whole molecule, and didn't look for its reactions, whose products may lie much lower. Starts were put in contact, so a barrier may lie between the gas and a structure here.", "known_errors": "Against 21 measured energies of atoms, CH₃, CO and NO on late transition metals, most at a higher coverage than ours, r²SCAN+rVV10 failed our check. It missed them by 0.55 eV on average (23% of their mean), always binding too strongly, and changes between like cases by 0.14 eV (38%). The other methods' errors in the energies were 20% in rev-vdW-DF2, 8% in vdW-DF2 and 8% in RPBE. For CO and NO alone r²SCAN+rVV10's error was 51%, and it put CO on another site on 4 of 5 metals where it is measured on top. None of those adsorbates had Cl or Si. Against the RPA on its own structures, on Cu, Ru, Mo and TiN, r²SCAN+rVV10 bound molecules more strongly by 0.42 eV on average (44%, in 38 cases), and atoms and radicals by 0.45 eV (12%, in 17). rev-vdW-DF2 did so by 21% and 13%. In 70 random cases, two searches that were at least as thorough as this one differed by over 0.05 eV in five (by up to 1.2 eV, or about 50%), and in a sixth only one of them found a minimum with the molecule whole. So a lower structure is missed in a few per cent or more. In 25 cases, 1.3 to 2 times the area moved the energy by 0.02 eV on average (1%), and 0.19 at most. On ten metallic faces two more held layers moved CO's and O's energies by 0.06 eV on average (2%), and by 0.13 at most.", "adsorption_energy_eV": {"r²SCAN+rVV10": -3.47, "rev-vdW-DF2": -3.07, "vdW-DF2": -2.07}, "agreement": "The 3 functionals agree on the sign. They span 1.40 eV, or 40% of r²SCAN+rVV10's value.", "lower_product_from_another_start": {"about": "So in r²SCAN+rVV10 the whole adsorbate is at best metastable. The barrier to this wasn't calculated and may be high, and other products may lie lower.", "binding": "It is split into Si (bonded to the surface's Mo) and 2 × Cl (bonded to the surface's Mo). Within the adsorbate 2 Si–Cl bonds opened.", "energy_from_the_same_zero_eV": {"r²SCAN+rVV10": -5.9, "rev-vdW-DF2": -5.25, "vdW-DF2": -4.1}}, "in_r²SCAN+rVV10": {"geometry": {"about": "A bond here is a distance within 0.4 Å of the sum of two covalent radii, or 0.3 Å with H.", "binding": "Its Si is bonded to 3 Mo of the surface; 2 of its Cl are each bonded to 1 Mo of the surface.", "bonds_to_the_surface": {"adsorbate Si (which had bonds to 2 Cl) to surface Mo": {"ang": [2.4, 2.64, 2.72], "bond_index_ICOBI": [0.7, 0.35, 0.33]}, "adsorbate Cl (which had bonds to 1 Si) to surface Mo": {"ang": [2.62, 2.63], "bond_index_ICOBI": [0.26, 0.26]}}, "height_of_its_lowest_Si_over_the_outermost_Mo_ang": 1.95, "its_most_changed_bonds_free_and_adsorbed_ang": {"Si–Cl": [[2.079, 2.235], [2.08, 2.183]]}, "angles_free_and_adsorbed_deg": {"at its bonded Si": [[101.5], [95.7]]}, "largest_move_in_the_slab_but_for_H_ang": {"Mo": 0.09}, "shortest_distance_to_its_periodic_images_ang": 7.63}, "parts_of_the_energy_eV": {"straining_the_slab": 0.13, "straining_the_adsorbate": 0.25, "joining_the_two_in_those_shapes": -3.85}, "rVV10's_term_within_the_whole_eV": -0.43, "bader_charges_e": {"net_on_the_adsorbate's_atoms": -0.73, "at_its_closest_bonds_before_and_after": {"adsorbate Si (which had bonds to 2 Cl)": [1.51, 0.72], "adsorbate Cl (which had bonds to 1 Si)": [-0.76, -0.73], "surface Mo": [-0.07, 0.01]}}, "dipole_of_the_free_adsorbate_debye": 0.78, "work_function_clean_and_covered_eV": [4.74, 4.64], "d_band_centre_of_the_clean_site_from_the_fermi_level_eV": {"Mo": -0.22}, "vibrations": {"about": "Harmonic and unscaled. The slab is fixed but for atoms bonded to the adsorbate (unless 6.5 or more times as heavy as their partner), so some modes are partly the slab's. The zero-point change is with all of it fixed. The adsorbed list has only modes with over 12% of their kinetic energy on the adsorbate. Modes against the surface are rough, and those under 100 cm⁻¹ aren't listed.", "free_per_cm": [509, 504, 197], "adsorbed_per_cm": [428, 329, 281, 209, 198, 177, 173, 162, 159, 154, 145, 129, 122, 119], "change_of_zero_point_energy_on_adsorption_eV": 0.03}, "other_relaxed_structures": [{"binding": "Its Si is bonded to 3 Mo of the surface; 2 of its Cl are each bonded to 1 Mo of the surface.", "closest_bonds": ["adsorbate Si (which had bonds to 2 Cl) to surface Mo, 2.40 Å", "adsorbate Cl (which had bonds to 1 Si) to surface Mo, 2.62 Å"], "energy_from_the_same_zero_eV": -3.3}], "structure": {"about": "In Å, from the slab's nearest atom, with z along the outward normal.", "cell_ang": [[10.891, 0.0, 0.0], [-3.63, 10.268, 0.0], [0.0, 0.0, 28.0]], "adsorbate": ["Si 0.35 1.37 1.94", "Cl -1.20 2.81 2.65", "Cl 2.06 2.53 2.66"], "nearest_atoms_of_the_slab": ["Mo 0.00 0.00 0.00", "Mo 1.84 2.65 0.05", "Mo -0.95 2.67 0.04", "Mo 2.73 0.03 -0.02", "Mo -3.66 2.62 -0.03", "Mo -1.84 5.22 -0.03", "Mo 4.56 2.61 -0.03", "Mo -2.75 0.05 -0.03", "Mo 0.90 5.22 -0.04", "Mo 3.64 5.20 -0.04"]}}, "as_the_other_functionals_relaxed_it": {"rev-vdW-DF2": {"lattice_longer_by_percent": 0.1, "bond_from_its_Si_to_Mo_ang": 2.43}, "vdW-DF2": {"lattice_longer_by_percent": 2.7, "bond_from_its_Si_to_Mo_ang": 2.48}}, "orbital_levels_from_the_vacuum_eV": {"about": "An empty level within 1.2 eV of the vacuum is left out.", "r²SCAN+rVV10": {"free_adsorbate": {"highest_filled": -6.88, "lowest_empty": -3.58}}}, "runs_below": "They are those on the slab with its adsorbate, and any that ran out of memory. The references' had like inputs, and are left out with their warnings. The first steps were stopped after six on purpose, which the DFT code can call a failure.", "run_times": ["relaxations with a learned potential, and not DFT (67 atoms): 18 s on one shared H100.", "search for poses with the learned potential PET-MAD-S 1.6.0 and D3 (67 atoms): 351 s on 16 vCPUs (Intel Xeon).", "r²SCAN+rVV10 first steps from several poses in the DFT code, 4 runs (67 atoms): 566 to 2,165 s each on 8 vCPUs (Intel Xeon).", "r²SCAN+rVV10 relaxation (67 atoms): 304 s on 8 vCPUs (AMD EPYC).", "r²SCAN+rVV10 forces at displaced structures, for vibrations, in the DFT code (67 atoms): 8,120 s on 8 vCPUs (Intel Xeon).", "run in the DFT code that needed more memory, 2 runs: 310 to 1,653 s each on 8 vCPUs (AMD EPYC, Intel Xeon).", "r²SCAN+rVV10 single point (67 atoms): 687 s on 16 vCPUs (AMD EPYC).", "r²SCAN+rVV10 single point, 2 runs (67 atoms): 441 to 1,145 s each on 8 vCPUs (AMD EPYC, Intel Xeon).", "rev-vdW-DF2 relaxation, 2 runs (67 atoms): 262 to 311 s each on 8 vCPUs (AMD EPYC, Intel Xeon).", "rev-vdW-DF2 single point, 2 runs (67 atoms): 201 to 243 s each on 8 vCPUs (Intel Xeon).", "vdW-DF2 relaxation, 2 runs (67 atoms): 366 to 592 s each on 8 vCPUs (AMD EPYC, Intel Xeon).", "vdW-DF2 single point, 2 runs (67 atoms): 78 to 306 s each on 16 vCPUs (AMD EPYC, Intel Xeon)."]}